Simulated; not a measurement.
{"formula": "Li2ZrSe2S", "space_group": "Immm", "property": "effective masses", "method": {"name": "r²SCAN without spin–orbit coupling or phonons, as the bare bands' conductivity masses, averaged over each edge's carriers at 300 K", "program": "The DFT code and BoltzTraP2 26.3.1", "known_error": "In our tests against HSE06 with spin–orbit coupling, r²SCAN's mean masses were 8% off for the electrons of 12 semiconductors and 13% off for the holes of nine, which were mostly too light."}, "notes": ["A carrier's mass is the harmonic mean over directions.", "The distance to the next band is the least at one k-point, among the states within 0.1 eV of the edge.", "Coordinates of k are in the reciprocal axes of the conventional cell."], "structure": {"cell": {"a": 3.821, "b": 5.208, "c": 11.884}, "sites": [["Li", "4i", 0, 0, 0.3552], ["Zr", "2a", 0, 0, 0], ["Se", "4j", 0.5, 0, 0.159], ["S", "2d", 0.5, 0, 0.5]], "relaxed_in": "r²SCAN", "starting_structure": "a calculated one, made by putting other elements into a structure from the Materials Project or the Crystallography Open Database and relaxing it with the learned potential PET-OMat"}, "values": {"electron_mass_mₑ": 0.49, "electron_masses_by_direction_mₑ": {"along b": 0.27, "along a": 0.46, "along c": 3.7}, "electron_density_of_states_mass_mₑ": 1.4, "effective_density_of_conduction_states_at_300_K_per_cm3": 4.1e+19, "conduction_bottom_at": "zone-boundary point k = (0.5, 0, 0.5)", "distance_to_the_next_conduction_band_eV": 0.63, "hole_mass_mₑ": 0.37, "hole_masses_by_direction_mₑ": {"along a": 0.17, "along b": 0.82, "along c": 1.1}, "hole_density_of_states_mass_mₑ": 0.5, "effective_density_of_valence_states_at_300_K_per_cm3": 8.9e+18, "valence_top_at": "Γ", "distance_to_the_next_valence_band_eV": 0.09}, "ground_state": {"method": "r²SCAN", "program": "dft", "energy_above_hull_meV_per_atom": 27, "magnetic_order": "none"}, "notes_on_the_results": {"notes": ["The remaining notes are on the crystal's structure and ground state.", "The crystal's relaxation began in space group C2/m with 6 atoms in the primitive cell, and ended within 0.03 Å of the higher symmetry of space group Immm.", "At its size, the gap in r²SCAN is typically 20 to 40% too narrow, by our tests, and can be under half the real one."]}, "run_times": {"this_property": ["r²SCAN single point with band energies, 2 runs (6 atoms, 200 k-points): 12 s (bands at 138 k-points) and 16 s (bands at 260 k-points) on 4 vCPUs (Intel Xeon).", "r²SCAN single point with band energies, 3 runs (6 atoms, 200 k-points): from 3 s (bands at 304 k-points) to 7 s (bands at 320 k-points) on 16 vCPUs, summing to 13 s.", "BoltzTraP2, band interpolation and Boltzmann transport (6 atoms, 4 bands, 662 irreducible k-points): 9 s on 4 vCPUs (AMD EPYC).", "Together these used 5.9 vCPU-minutes."]}}